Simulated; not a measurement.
{"formula": "PtSb2", "space_group": "Pa-3", "property": "surface energy and work function", "of": {"face": "(1 1 0)", "termination": "half a plane of Sb, with PtSb at 1.15 Å beneath it as cut"}, "method": {"name": "r²SCAN on a slab", "program": "dft", "known_error": "In our r²SCAN tests, work functions were 0.2 eV too low on average and up to 0.7 (37 faces of 16 crystals), and five elements' mean surface energies within 21% of measurement; compounds' are untested."}, "notes": ["The surface stress is rough: in our test on one face of a metal, it went from 0.8 to 1.9 N/m with the mesh and the thickness.", "The cut leaves half of one plane on each side, and a face that ends in a whole plane can have very different values.", "The cut breaks 13.4 Pt–Sb (2.70 Å) bonds per nm², for the two new faces together.", "The slab is bare and stoichiometric. A learned potential (PET-OMat) chose its cut and starting positions, from which r²SCAN relaxed it. A reconstruction may have been missed, and no other thickness was tried.", "The values leave out spin–orbit coupling."], "caution": "The crystal's structure or ground state is in some doubt; see the notes after the results.", "values": {"surface_energy_J_per_m2": 1.12, "work_function_eV": 4.61, "tensile_surface_stress_averaged_over_directions_N_per_m": 0.1, "outer_atoms_move_out_from_slab_middle_A": {"Sb": -0.01}}, "structure": {"cell": {"a": 6.504}, "sites": [["Pt", "4a", 0, 0, 0], ["Sb", "8c", 0.3755, 0.3755, 0.3755]], "relaxed_in": "r²SCAN", "starting_structure": "a measured one from the Crystallography Open Database", "slab": {"atoms": 36, "thickness_A": 13.8, "surface_cell": {"a": 6.5, "b": 9.2, "gamma": 90.0}}}, "ground_state": {"method": "r²SCAN", "program": "dft", "energy_above_hull_meV_per_atom": 0, "magnetic_order": "none"}, "notes_on_the_results": {"notes": ["Another cut of this face gives 1.18 J/m², as the mean of its two sides.", "The remaining notes are on the crystal's structure and ground state.", "The ground state's bands, in r²SCAN, touch or overlap only slightly, and that functional can close a real gap."]}, "run_times": {"this_property": ["The learned potential PET-OMat, first guess at the structure, which DFT may not use (12 atoms): 11 s on 4 vCPUs (Intel Xeon).", "The learned potential PET-OMat, screening and relaxations of candidate slabs, 3 runs (at most 112 atoms): from 65 s (1 face) to 4.1 min (8 faces) on 16 vCPUs (AMD EPYC), summing to 6.2 min.", "r²SCAN relaxation in a fixed cell, 3 runs (cell with vacuum): from 39 s (24 atoms, 36 k-points, 5 steps) to 55 s (36 atoms, 24 k-points, 6 steps) on 16 vCPUs (AMD EPYC), summing to 2.4 min.", "r²SCAN relaxation in a fixed cell (36 atoms, 16 k-points, cell with vacuum, 5 steps): 74 s on 4 vCPUs (Intel Xeon 6975P-C).", "r²SCAN single point, 3 runs: from 38 s (12 atoms, 810 k-points) to 90 s (24 atoms, 81 k-points, cell with vacuum) on 4 vCPUs, summing to 3.1 min.", "r²SCAN single point, 3 runs: from 12 s (12 atoms, 810 k-points) to 2.3 min (36 atoms, 54 k-points, cell with vacuum) on 16 vCPUs, summing to 4.0 min.", "r²SCAN single point (36 atoms, 36 k-points, cell with vacuum): 3 s on one H100 GPU.", "r²SCAN single point with band energies (24 atoms, 81 k-points, bands at 16 k-points, cell with vacuum): 35 s on 16 vCPUs (AMD EPYC).", "Together these used 3.8 vCPU-hours and 3 s of an H100.", "These runs were for 4 cuts of its faces together."]}}